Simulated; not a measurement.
{"step": "AlH2(N(CH3)3)* → AlH2* + N(CH3)3*", "face": "Al₃Ta(110)", "about": "Part of a network of reactions for the thermal atomic layer deposition of Al3Ta on itself. The slab was cut from the crystal at rev-vdW-DF2's lattice (a = 3.846, c = 8.550 Å), and is 8.1 Å thick, with its lowest 57% of atoms held and Al outermost. In rev-vdW-DF2 it had the lowest surface energy of 23 endings of 9 low-index faces that aren't polar, each in its smallest cell, at chemical potentials midway between those of the film's equilibria with its two neighbouring solids. In rev-vdW-DF2's tests of this slab with Cl, CO and an adatom, a finer k-mesh than the energies' moved an energy of adsorption by up to 0.01 eV (0.7%), a wider cell (where the site was the same) by 0.01 eV (0.6%), and more held layers by 0.04 eV (2.3%), where the percentages are of those energies' mean size.", "method": "Plane-wave PAW DFT in our DFT code. rev-vdW-DF2 made the structures and vibrations, from starts that learned potentials proposed, and r²SCAN+rVV10, optB88-vdW and RPBE are single points on those structures. optB88-vdW is close kin to rev-vdW-DF2, so their agreement shows little, and RPBE has no dispersion, so it binds large fragments too weakly. A star marks what is adsorbed. Each fragment is alone in its cell on a clean face, where a film that grows is crowded and rough. Energies are electronic, with no zero-point energy unless they say so. The slab is Al66Ta18, with its lowest 48 atoms held, in a cell of 1.40 nm² by 27.5 Å, with a dipole correction. Its k-mesh is 2×2 shifted for structures and 3×3 for energies, which are extrapolated from a Gaussian smearing of 0.2 eV. Each energy had a search for lower electronic states. rev-vdW-DF2's also tested for a magnet, and the other methods have spin only where it found one. Wavenumbers are with the slab held still, so by the reduced mass the stretch of a bond to one of its atoms is too low, by up to about half where that atom is much the lighter. Reactants and products are each at their lowest found, and apart, from runs that aren't among those timed here. Atoms count as bonded within 1.22 times the sum of their covalent radii plus 0.1 Å, and hollows of different stacking aren't told apart.", "search": "The learned potential PET-MAD began 18 scans and 40 guesses with the bonds half made, and refined the lowest, which it also tried at 24 other places. Another learned potential climbed from 32 copies of the lowest tops. DFT tried 3 of the lowest paths, and a lower one may exist. Moves between sites and conformers are taken to be faster than the step. One calculator jumped between all these structures, which is the likely cause of any warning on its trajectory's energy.", "known_errors": ["Against 15 barriers of small molecules on Ru, Rh, Ir and NiAl, derived from measurements (three are those of functionals that match molecular beams, one of them RPBE), the mean absolute error was 0.41 eV (46% of the mean size) in rev-vdW-DF2, 0.50 (55%) in r²SCAN+rVV10, 0.35 (39%) in optB88-vdW and 0.16 (18%) in RPBE. On average rev-vdW-DF2 put the 7 from the gas 0.56 eV (77%) too low, the 5 splittings on the surface 0.29 eV (31%) too low and the 3 recombinations 0.28 eV (22%) too high. In rev-vdW-DF2, 29 differences between them of over 0.2 eV (0.87 on average) were 58% off, and 86% had the right sign. So rev-vdW-DF2 missed our pass mark (0.2 eV and 25%, with differences under 50% off and 85% right in sign). RPBE met it. Trends between faces are barely tested. No measured case had a halogen, a precursor or a large ligand, or was on Mo or a silicide.", "In all 26 whole reactions that were checked against tabulated enthalpies (of metal halides, carbonyls and RuO₄), all four methods put the way from the gaseous precursor to the film too far uphill, by a mean 1.6 to 1.9 eV a molecule (47% to 57% of the mean size). Their spread doesn't show this error, and how it's shared among the steps is unknown.", "A random 162 steps were searched again on PET-MAD alone, about three times as hard and from another seed. In rev-vdW-DF2 its top was over 0.1 eV lower (about 14% of a typical barrier) in 24, and that much higher in 11. Only 10 of the lower ones were converged saddles that lead to the products, and those were at most 0.5 eV lower.", "As a test of the program alone, VASP made r²SCAN+rVV10 single points on the same structures for 1099 steps of smaller fragments without spin. Its barriers differed from our DFT code's by a mean 0.004 eV (0.6% of their mean size), and by at most 0.03."], "outcome": "The top is a saddle that was converged on DFT's forces, with a negative curvature along its mode. DFT relaxations from its two sides gave the structures before and after it. Those could stop at 0.05 eV/Å, so either may be a shelf and no true minimum.", "top_above_the_reactants_eV": {"rev-vdW-DF2": 0.66, "r²SCAN+rVV10": 0.81, "optB88-vdW": 0.62, "RPBE": 0.57, "range": "0.24 eV, 36% of their mean size (0.19 eV without RPBE)"}, "reaction_energy_eV": {"rev-vdW-DF2": 0.12, "r²SCAN+rVV10": 0.22, "optB88-vdW": 0.1, "RPBE": 0.17, "range": "0.12 eV, 79% of their mean size (0.12 eV without RPBE)", "signs": "agree"}, "rates": {"about": "By transition-state theory, at kT/h over the highest in free energy of the top and the two sides, with no tunnelling, diffusion or count of equivalent paths. Where two fragments meet, a constant is per site, and is to be multiplied by both coverages. The adsorbate's atoms vibrate harmonically on a rigid slab, with imaginary modes and those under 50 cm⁻¹ raised to that, which understates the entropy of what is loosely bound.", "°C": [200, 300, 400], "forward": {"rev-vdW-DF2_zero_point_change_to_the_top_eV": -0.04, "rev-vdW-DF2_prefactor_over_the_top_at_300_°C_per_s": "1.5e+13", "log10_rate_constant_per_s": {"rev-vdW-DF2": [6.5, 7.7, 8.6], "r²SCAN+rVV10": [4.9, 6.4, 7.5], "optB88-vdW": [6.9, 8.1, 8.9], "RPBE": [7.5, 8.5, 9.2], "range": [2.6, 2.1, 1.7], "range_without_RPBE": [2.0, 1.7, 1.4]}}, "backward": {"rev-vdW-DF2_zero_point_change_to_the_top_eV": -0.01, "rev-vdW-DF2_prefactor_over_the_top_at_300_°C_per_s": "5.4e+12", "log10_rate_constant_per_s": {"rev-vdW-DF2": [7.1, 8.1, 8.8], "r²SCAN+rVV10": [6.5, 7.6, 8.4], "optB88-vdW": [7.3, 8.3, 9.0], "RPBE": [8.5, 9.3, 9.8], "range": [2.0, 1.7, 1.4], "range_without_RPBE": [0.8, 0.7, 0.6]}}}, "in_rev-vdW-DF2": {"apart": {"AlH2(N(CH3)3)*": "Al to 2 Al and 1 Ta; H to 1 Al (×2)", "AlH2*": "Al to 3 Al and 1 Ta; H to 1 Al", "N(CH3)3*": "N to 1 Al"}, "along_the_path": {"before": {"eV_against_the_top_on_the_structures_mesh": -0.65, "parting_Al1–N6_Å": 2.09, "bonded": "Al to 3 Al and 1 Ta; H to 1 Al (×2)"}, "top": {"eV_against_the_top_on_the_structures_mesh": 0.0, "parting_Al1–N6_Å": 3.13, "bonded": "Al to 3 Al and 1 Ta; H to 1 Al"}, "after": {"eV_against_the_top_on_the_structures_mesh": -0.19, "parting_Al1–N6_Å": 3.68, "bonded": "Al to 3 Al and 1 Ta; N to 1 Al; H to 1 Al"}}, "at_the_top": {"bonds_to_the_slab_Å": {"Al1–Al(s)": [2.63, 2.86, 3.04], "Al1–Ta(s)": [2.67], "H15–Al(s)": [1.76]}, "own_bonds_Å": {"C2–N6": 1.47, "N6–C7": 1.47, "N6–C11": 1.47, "Al1–H15": 1.78, "Al1–H16": 1.6}, "bader_charge_e": -0.33, "bader_charges_e": {"Al1": 1.25, "C2": 0.3, "N6": -0.98, "C7": 0.31, "C11": 0.32}, "work_function_eV": {"clean": 4.01, "with_it": 3.64}, "d_band_centre_of_the_bonded_atoms_when_clean_eV": 0.47, "largest_move_of_a_slab_atom_Å": 0.15, "wavenumbers_cm-1": "24i 42 60 75 100 137 150 207 263 280 291 308 387 409 415 429 547 574 810 1005 1010 1031 1081 1081 1163 1176 1237 1244 1295 1385 1388 1422 1423 1425 1431 1448 1450 1455 1825 2850 2856 2863 2956 2968 2990 3014 3016 3039", "structure_Å": "Al1 0.00 0.00 1.40; C2 -1.93 -3.50 3.00; H3 -1.08 -4.09 2.63; H4 -2.26 -3.92 3.98; H5 -2.75 -3.58 2.29; N6 -1.52 -2.10 3.16; C7 -0.43 -2.03 4.14; H8 -0.11 -0.99 4.28; H9 -0.76 -2.44 5.12; H10 0.42 -2.61 3.78; C11 -2.66 -1.28 3.60; H12 -3.06 -1.65 4.57; H13 -3.46 -1.33 2.85; H14 -2.35 -0.24 3.72; H15 1.12 -1.34 1.75; H16 -0.22 0.67 2.83; Ta(s) -0.25 0.27 -1.24; Al(s) 1.20 -1.94 0.10; Al(s) 1.14 2.44 -0.01; Al(s) -1.62 -1.89 0.00"}}, "run_times": ["a search for a fragment's poses with the learned potential PET-MAD (100 atoms): 630 s on 16 vCPUs (AMD EPYC).", "a search for a step's saddles with the learned potential PET-MAD (100 atoms): 1,500 s on 16 vCPUs (AMD EPYC).", "rev-vdW-DF2 search for a saddle and its ends in our DFT code, with the learned potential PET-MAD choosing the steps (100 atoms): 903 s on 16 vCPUs (AMD EPYC).", "rev-vdW-DF2 relaxation of a slab in our DFT code (84 atoms): 35 s on 16 vCPUs (AMD EPYC).", "rev-vdW-DF2 single point on a slab in our DFT code, with a search for lower electronic states, 3 runs (84 to 100 atoms): 17 to 241 s each on 16 vCPUs (AMD EPYC).", "r²SCAN+rVV10 single point on a slab in our DFT code, with a search for lower electronic states, 2 runs (84 to 100 atoms): 101 to 148 s each on 16 vCPUs (AMD EPYC).", "optB88-vdW single point on a slab in our DFT code, with a search for lower electronic states, 2 runs (84 to 100 atoms): 38 to 83 s each on 16 vCPUs (AMD EPYC, Intel Xeon).", "RPBE single point on a slab in our DFT code, with a search for lower electronic states, 2 runs (84 to 100 atoms): 41 to 43 s each on 16 vCPUs (AMD EPYC).", "searches for saddles and their ends with a learned potential, and not DFT (100 atoms): 56 s on one shared H100.", "rev-vdW-DF2 force constants of an adsorbate by finite differences in our DFT code, 3 runs (100 atoms): 430 to 615 s each on 16 vCPUs (AMD EPYC)."]}